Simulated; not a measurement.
{"series": "Scattering at Ir(100), with an ordered layer", "what_changes": "the layer", "about": "These values are gathered from the members' own records, and the series may have further members that aren't given here. A pair of members is compared in the methods that have both. The methods disagree on it if two put it in opposite orders, each by more than any stated margin, and it's otherwise too close to tell if one is within that margin. Signs are counted likewise. A percentage is null where the mean size is within the margin. Agreement between methods doesn't show that they're right.", "quantities": [{"quantity": "drift_lost", "methods_and_checks": [{"for": ["flat and bare"], "about": "Plane-wave PAW DFT in the DFT code gave the probabilities with which the face reflects each Bloch state at the Fermi level of a half-infinite crystal into each other one. Boltzmann's equation then gave what that costs a current along the face, with the crystal's own band velocities and one mean free path for all states. Nothing is fitted. Each face is flat, and was relaxed in r²SCAN in its smallest repeat. All methods share those structures. Faces and their endings were chosen by their geometry, and not by their energies. drift_lost is 0 for a face that keeps every electron's velocity along it, and 1 for a diffuse one, and it passes 1 where electrons are turned back. One minus it is the specularity that gives a thick film the same resistivity under Fuchs' boundary condition on this crystal's own Fermi surface. That isn't the one that the free-electron formula would fit, nor the share that keeps its wavevector. The added resistivity times the thickness is for one such face on a film that is much thicker than the mean free path, and doesn't depend on that path. Both are means over the current's directions in the face, unless one is named. A point defect's cross-section is the rise in drift_lost over the flat bare face's, times the area for each defect. The atoms are frozen. Left out are roughness on scales beyond the cell, any conduction by surface states or by a covering layer itself, collisions while an electron lingers at the face, and a thin film's own quantised bands. This method missed its lab check. The main method differed from 14 measured rises in resistivity of thin single-crystal films, of 6 elemental metals, by a factor of 1.8 on average (all too low), with a guessed roughness or cover and the other face diffuse. In the one magnet it was over fourfold too low. It differed from 12 measured effects of covering or roughening a face by a factor of 2.0 on average, and on differences between one metal's covers did hardly better than predicting none. Nearly all of those measurements are from one laboratory. No compound has a firm check. Earlier calculations of scattering at faces missed too. For adsorbates in eight small cells, a cutoff of 570 eV, a thicker slab and a denser self-consistent mesh each moved drift_lost by at most 1.5%, four times the summed k-points by at most 3% (but one bare face's by 7%), and a deeper and finer relaxation by at most 6%. Cells 1.5 times as wide moved it by at most 3% for four rough faces and by +13% for an oxidised one, and raised four lone adsorbates' cross-sections by 0 to 23%. A smearing of 0.2 eV can itself change a face's reflections. Quantum wave packets, in tight-binding models fitted to DFT, were run on wide unrelaxed films 4 to 10 nm thick, with a lifetime of 15 fs. Their rise over the bulk's resistivity was the following multiple of this model's for the same finite film: 1.07 to 1.4 for rough Cu(111) and Cu(100), 1.4 to 1.6 for rough Rh(111), 1.6 to 2.4 for rough Mo(100), 0.8 to 0.9 for flat Cu(111), 1.2 to 1.3 for flat Rh(111), and 1.6 to 1.9 for flat Mo(100). On flat Cu(100) they gave a rise of 2 to 4%, where this model gives under 0.5%."}, {"for": ["an ordered layer of H, with one on each of the face's smallest repeats", "an ordered layer of O, with one on each of the face's smallest repeats"], "about": "Plane-wave PAW DFT in the DFT code gave the probabilities with which the face reflects each Bloch state at the Fermi level of a half-infinite crystal into each other one. Boltzmann's equation then gave what that costs a current along the face, with the crystal's own band velocities and one mean free path for all states. Nothing is fitted. Structures were relaxed in r²SCAN (with rVV10 under a sheet), in cells about 1 nm wide, but for steps and ordered layers. A learned potential first relaxed any defects and roughness, and annealed or melted any cover that was laid at random, which may have ordered. All methods share those structures. Faces and their endings were chosen by their geometry, and not by their energies. drift_lost is 0 for a face that keeps every electron's velocity along it, and 1 for a diffuse one, and it passes 1 where electrons are turned back. One minus it is the specularity that gives a thick film the same resistivity under Fuchs' boundary condition on this crystal's own Fermi surface. That isn't the one that the free-electron formula would fit, nor the share that keeps its wavevector. The added resistivity times the thickness is for one such face on a film that is much thicker than the mean free path, and doesn't depend on that path. Both are means over the current's directions in the face, unless one is named. A point defect's cross-section is the rise in drift_lost over the flat bare face's, times the area for each defect. The atoms are frozen. Left out are roughness on scales beyond the cell, any conduction by surface states or by a covering layer itself, collisions while an electron lingers at the face, and a thin film's own quantised bands. This method missed its lab check. The main method differed from 14 measured rises in resistivity of thin single-crystal films, of 6 elemental metals, by a factor of 1.8 on average (all too low), with a guessed roughness or cover and the other face diffuse. In the one magnet it was over fourfold too low. It differed from 12 measured effects of covering or roughening a face by a factor of 2.0 on average, and on differences between one metal's covers did hardly better than predicting none. Nearly all of those measurements are from one laboratory. No compound has a firm check. Earlier calculations of scattering at faces missed too. For adsorbates in eight small cells, a cutoff of 570 eV, a thicker slab and a denser self-consistent mesh each moved drift_lost by at most 1.5%, four times the summed k-points by at most 3% (but one bare face's by 7%), and a deeper and finer relaxation by at most 6%. Cells 1.5 times as wide moved it by at most 3% for four rough faces and by +13% for an oxidised one, and raised four lone adsorbates' cross-sections by 0 to 23%. A smearing of 0.2 eV can itself change a face's reflections. Quantum wave packets, in tight-binding models fitted to DFT, were run on wide unrelaxed films 4 to 10 nm thick, with a lifetime of 15 fs. Their rise over the bulk's resistivity was the following multiple of this model's for the same finite film: 1.07 to 1.4 for rough Cu(111) and Cu(100), 1.4 to 1.6 for rough Rh(111), 1.6 to 2.4 for rough Mo(100), 0.8 to 0.9 for flat Cu(111), 1.2 to 1.3 for flat Rh(111), and 1.6 to 1.9 for flat Mo(100). On flat Cu(100) they gave a rise of 2 to 4%, where this model gives under 0.5%."}], "members": [{"member": "flat and bare", "r²SCAN": 0.277, "PBEsol": 0.276, "LAK": 0.275, "PBEsol+SOC": 0.275}, {"member": "an ordered layer of H, with one on each of the face's smallest repeats", "note": "It has one in each 7.4 Å². The layer's amount and order were imposed, and its stability wasn't tested. The layer was given the face's own period, so it can change no wavevector along it, as one with a moiré or with disorder could.", "r²SCAN": 0.222, "PBEsol": 0.228, "LAK": 0.224, "PBEsol+SOC": 0.267}, {"member": "an ordered layer of O, with one on each of the face's smallest repeats", "note": "It has one in each 7.4 Å². The layer's amount and order were imposed, and its stability wasn't tested. The layer was given the face's own period, so it can change no wavevector along it, as one with a moiré or with disorder could.", "r²SCAN": 0.195, "PBEsol": 0.181, "LAK": 0.2, "PBEsol+SOC": 0.224}], "agreement": {"margin": 0.02, "all methods": {"on_each_member's_sign": {"agree": 3, "disagree": 0}, "on_each_pair's_order": {"agree": 2, "disagree": 0, "too_close_to_tell": 1}}, "PBEsol against r²SCAN": {"on_each_member's_sign": {"agree": 3, "disagree": 0}, "on_each_pair's_order": {"agree": 3, "disagree": 0}, "mean_difference": -0.003, "mean_absolute_difference_as_percent_of_the_mean_size": 3.0, "mean_absolute_difference_in_changes_between_members_as_percent_of_their_mean_size": 24.4}, "LAK against r²SCAN": {"on_each_member's_sign": {"agree": 3, "disagree": 0}, "on_each_pair's_order": {"agree": 3, "disagree": 0}, "mean_difference": 0.00167, "mean_absolute_difference_as_percent_of_the_mean_size": 1.3, "mean_absolute_difference_in_changes_between_members_as_percent_of_their_mean_size": 8.5}, "PBEsol+SOC against r²SCAN": {"on_each_member's_sign": {"agree": 3, "disagree": 0}, "on_each_pair's_order": {"agree": 2, "disagree": 0, "too_close_to_tell": 1}, "mean_difference": 0.024, "mean_absolute_difference_as_percent_of_the_mean_size": 11.0, "mean_absolute_difference_in_changes_between_members_as_percent_of_their_mean_size": 57.3}}}]}